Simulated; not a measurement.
{"formula": "MnV3O8", "space_group": "C2", "property": "magnetic ground state among collinear orders", "method": {"name": "r²SCAN+U (U = 1.7 eV on Mn and 1 eV on V)", "program": "dft", "known_error": "On oxides and halides with a U in our tests, it told rightly whether a magnet has a net moment or is an antiferromagnet in 158 of 184, missed measured ordered moments by 0.3 μB on average, and gave an order to 10 of 11 that really have none. Its competing phases and elements may have used any of our builds. Put on one zero, their energies agreed within 0.13 meV per atom in nine of ten, but about one magnetic run in fifty ended in another state."}, "notes": ["The moments are spins alone, and a site's is that within a sphere whose radius is about 0.4 of its atom's shortest bond.", "A label such as V1 counts that element's sites, in the structure's order.", "In our tests on oxides, the gap in r²SCAN with a U missed measured ones by 0.5 eV on average, and was about as often too wide as too narrow."], "caution": "Some of these results are doubtful; see the notes after them.", "structure": {"cell": {"a": 8.254, "b": 8.232, "c": 8.087, "beta": 90}, "sites": [["Mn", "2a", 0, 0, 0], ["V", "2b", 0, 0.4555, 0.5], ["V", "4c", 0.2276, 0.7291, 0.2575], ["O", "4c", 0.1017, 0.8637, 0.1757], ["O", "4c", 0.115, 0.5816, 0.3696], ["O", "4c", 0.1384, 0.3282, 0.604], ["O", "4c", 0.1661, 0.1381, 0.8895]], "relaxed_in": "r²SCAN+U (U = 1.7 eV on Mn and 1 eV on V)", "starting_structure": "a calculated one from the Materials Project"}, "values": {"magnetic_order": "antiferromagnetic", "kind_of_order_is_decided_in_this_method": true, "net_moment_μB_per_formula_unit": 0.0, "site_moments_μB": {"Mn": [3.96, -3.96], "V1": [0.62, -0.62]}, "list_of_orders": [{"order": "the ground state's order (spins opposed in none of the Mn–V1 pairs at 5.44 Å, all at 5.77 Å and all of the Mn–Mn pairs at 5.81 Å)", "energy_meV_per_magnetic_atom": -3.6}, {"order": "spins opposed in half of the Mn–V1 pairs at 5.44 Å, half at 5.77 Å and all of the Mn–Mn pairs at 5.81 Å", "energy_meV_per_magnetic_atom": -3.0}, {"order": "spins opposed in all of the Mn–V1 pairs at 5.44 Å, none at 5.77 Å and all of the Mn–Mn pairs at 5.81 Å", "energy_meV_per_magnetic_atom": -2.9}, {"order": "parallel spins", "energy_meV_per_magnetic_atom": 0}]}, "ground_state": {"method": "r²SCAN+U", "program": "dft", "energy_above_hull_meV_per_atom": 90}, "notes_on_the_results": {"notes": ["By their coarse meshes of k-points, the list's energies can be several meV off.", "The crystal's relaxation began in space group P1 with 12 atoms in the primitive cell, and ended within 0.03 Å of the higher symmetry of space group C2.", "Another structure of this formula, one from the Materials Project in space group Cm, lies 43 meV per atom below the crystal.", "Spins are parallel out to 5.51 Å, and opposed in all of the Mn–V1 pairs at 5.79 Å and in all of the Mn–Mn pairs at 5.83 Å. The spins form alternating (100) layers, 4.1 Å apart.", "This is the lowest state found from ten collinear starts. The list's distances and energies, per magnetic atom, are from rougher runs with fewer k-points, on the structure relaxed from parallel spins. With the two compared states relaxed and with the full k-points, this state lies 4.0 meV per magnetic atom below parallel spins. The list leaves out further states, from −0.8 up. The atoms that count as magnetic here are all of the Mn and 1/3 of the V.", "The electrons with a U may settle in several states, and this is the lowest that a search found in this cell."]}}